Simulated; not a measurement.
{"formula": "Ag2HgGeTe4", "space_group": "I-42m", "property": "plasma frequency and Fermi velocity", "method": {"name": "r²SCAN+rVV10", "program": "The DFT code and BoltzTraP2 26.3.1", "known_error": "In our tests on 28 metals, its plasma frequencies missed the measured ones by 13% in the median and were mostly too high, most of all in the magnets Fe and FeSn, at 1.7 and 2.6 times the measured."}, "notes": ["The remaining notes are on the crystal's structure and ground state.", "r²SCAN+rVV10 puts Cu's and Ag's filled d levels too high, so such a compound's gap is typically 0.6 to 1.1 eV too narrow, and can close."], "caution": "Some of these results are doubtful; see the notes after them.", "values": {"plasma_frequency_eV": null, "rms_fermi_velocity_1e5_m_per_s": null, "resistivity_times_mean_free_path_1e-16_ohm_m2": null}, "structure": {"cell": {"a": 6.333, "c": 12.622}, "sites": [["Ag", "4d", 0, 0.5, 0.25], ["Hg", "2a", 0, 0, 0], ["Ge", "2b", 0, 0, 0.5], ["Te", "8i", 0.2333, 0.2333, 0.3751]], "relaxed_in": "r²SCAN+rVV10", "starting_structure": "a calculated one from the Alexandria database"}, "ground_state": {"method": "r²SCAN+rVV10", "program": "dft", "energy_above_hull_meV_per_atom": 12, "magnetic_order": "none"}, "notes_on_the_results": {"notes": ["BoltzTraP2 interpolated the bands from 528 irreducible k-points. The sums over the Fermi surface are at 300 K, without spin–orbit coupling. The plasma frequency is Drude's, unscreened. All electrons are taken to have one mean free path λ, which isn't calculated. Correlations that make electrons heavier are left out. The figures below failed a check, so they are only a guide, and aren't given as values.", "The plasma frequency is 0.27 eV in the ab plane and 0.24 along c, with a root mean square of 0.26. The root-mean-square velocity is 2.71 × 10⁵ m/s.", "The resistivity times λ is 2200 × 10⁻¹⁶ Ω m² in the ab plane and 2300 along c, with a harmonic mean of 2200. A product of over 999 isn't given as a value, since it is only rough, and the k-mesh's noise can make it far too low.", "With under 0.02 states per eV and atom at the Fermi level the sums are unsure, since the k-meshes may miss or misjudge such small pockets of carriers. The valence and conduction bands overlap by next to nothing, if at all, so the number of carriers depends strongly on the temperature."]}, "run_times": {"this_property": ["r²SCAN+rVV10 single point with band energies (8 atoms, 200 k-points, bands at 38 k-points): 39 s on 4 vCPUs (AMD EPYC).", "r²SCAN+rVV10 single point with band energies, 6 runs (8 atoms, 200 k-points): from 12 s (bands at 89 k-points) to 37 s (bands at 528 k-points) on 16 vCPUs (AMD EPYC), summing to 2.4 min.", "BoltzTraP2, band interpolation and Boltzmann transport, 4 runs (8 atoms, 4 bands): from 2 s (38 irreducible k-points) to 6 s (528 irreducible k-points) on 4 vCPUs (Intel Xeon), summing to 13 s.", "Together these used 42 vCPU-minutes."]}}